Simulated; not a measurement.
{"property": "migration barrier of a dopant or an impurity", "host": "AlN", "host_structure": "wurtzite", "guest": "Ru", "defect": "interstitial Ru", "charge": 2, "unpaired_electrons": 0, "choice_of_charge": "A rough first look in r²SCAN tried the charges +4, +3, +2 and +1. This one was taken as the lowest of those over part of the gap. It needn't be the stable one at a given Fermi level.", "definition": "The highest point of the lowest path that was found on which the guest can travel without end in at least one direction, counted from the defect's lowest form (a form is a relaxed local minimum), at a fixed charge and spin. As for diffusion in equilibrium, the path needn't pass through that form, though a guest that starts there has to get out of it first. The guest may take a host atom's site while that atom stays beside it (within 3.3 Å for the lowest form, unless the path has a lower one, and about 4.7 Å on the way, or 0.3 Å more in the larger cell). It leaves out the energy to form the defect, and any trapping at others.", "method": "Plane-wave PAW DFT in our DFT code, on the host's r²SCAN lattice, with the supercell fixed and all atoms free. Forms were relaxed from many starts and joined by climbing-image elastic bands, in r²SCAN at 420 eV, in 96 sites with one mean-value k-point. The search then went on from its low forms and hops in 300 sites with the Γ point. In all it took 107 relaxations and 90 bands in r²SCAN. r²SCAN's barrier is from single points on the deciding structures, at 520 eV with one mean-value k-point. HSE06's adds to each of those the change from r²SCAN to HSE06 in the 96-site cell, where both relaxed the forms and the bands. HSE06 had no search of its own. The barrier has no spin polarisation. Single points at 420 eV, with the searches' k-points, then tested the lowest form and the highest saddle against r²SCAN's triplet and, if that lay under 2.5 eV above, against a start with opposite spins. Warnings about magnetism can come from those. A charged cell has a uniform background, and no correction, which would nearly cancel in a barrier. There is no zero-point, thermal, spin–orbit or added dispersion term.", "known_errors": "Against measured barriers of interstitials, r²SCAN missed 13 in covalent semiconductors, mostly silicon, by 0.11 eV on average (at worst 0.75 too low); 5 of H, Li and He in TiO₂, SnO₂ and In₂O₃ by 0.42 eV on average (at worst 1.15 too low); and 10 loosely measured ones, most in nitrides, by 0.43 eV on average (at worst 1.15 too low). HSE06 did about as well. None was of a halogen or in HfO₂, ZrO₂ or Al₂O₃, and a measured barrier can include trapping or be along a harder direction. The search can miss a lower form or path. A second one, with other random starts and twice the effort, moved 3 of 97 barriers by over 0.1 eV. VASP, on the same structures, came within 0.02 eV of 18 r²SCAN barriers of closed-shell defects in hosts with a gap, on average, and 0.11 at worst.", "migration_barrier_eV": {"r2SCAN": 3.28, "HSE06": 3.45}, "r2SCAN_barrier_is_for_travel": "within the (0 0 1) plane", "directions": {"about": "These are r²SCAN's as relaxed, and those by extent count from form A. Directions and planes are in the conventional cell, and stand for their equivalents, which together may span more dimensions than one path does. All but the lowest had a lighter search, and so are upper bounds.", "r2SCAN_barriers_by_extent_of_travel_eV": {"within the (0 0 1) plane": 3.26, "in all three dimensions": 3.8}}, "path": {"about": "Structures and energies here are r²SCAN's as relaxed, before the final single points, and energies count from form A. A letter stands for all of a form's copies by symmetry, and a hop may be taken either way. Up to five of the lowest forms are listed, with those on the path. Other atoms than those named may lie well off their sites.", "forms": {"A": {"r2SCAN_energy_eV": 0.0, "is": "Ru between the sites. Nearest to the guest are 6 N at 2.15 to 2.20 Å, 3 Al at 2.23 to 2.24 Å and at least 3 Al at 2.61 Å."}, "B": {"r2SCAN_energy_eV": 0.09, "is": "Ru between the sites. Nearest to the guest are 6 N at 2.13 to 2.29 Å, 3 Al at 2.26 to 2.32 Å and 2 Al at 2.61 to 2.62 Å."}, "C": {"r2SCAN_energy_eV": 2.8, "is": "Ru 0.7 Å from a site of Al, with a displaced Al atom 2.3 Å from it. Nearest to the guest are 1 N at 1.93 Å, 3 N at 2.14 to 2.32 Å and 1 Al at 2.34 Å."}, "D": {"r2SCAN_energy_eV": 3.28, "is": "Ru 0.9 Å from a site of Al, with a displaced Al atom 2.2 Å from it. Nearest to the guest are 1 N at 1.86 Å, 1 Al at 2.21 Å and 2 N at 2.21 Å."}, "E": {"r2SCAN_energy_eV": 3.39, "is": "Ru between the sites. Nearest to the guest are 4 N at 1.98 to 2.27 Å and 2 Al at 2.21 to 2.29 Å."}}, "hops": [{"hop": 1, "between": ["A", "B"], "largest_moves": "Ru by 3.0 Å", "r2SCAN_energies_along_it_eV": [0.0, 0.12, 0.64, 2.36, 2.98, 3.21, 3.26, 3.18, 2.89, 1.66, 0.09], "is_the_highest": true, "its_moments_or_occupations_change_on_the_way": true}], "a_sequence_of_hops_that_repeats": [1, 1], "at_the_highest_saddle": "Nearest to the guest are 1 N at 1.76 Å."}, "r2SCAN_as_relaxed_by_sites_in_the_supercell_eV": {"96": 3.02, "300": 3.26, "96, for the larger cell's form and saddle": 3.31}, "structures": {"about": "The cells are the host's r²SCAN ones. The atoms are those within 4.5 Å of the guest, in Å from it, as r²SCAN relaxed them. The saddle needn't lie beside the lowest form.", "space_group": "P6_3mc (186)", "conventional_cell_ang": [[3.107, 0.0, 0.0], [-1.553, 2.69, 0.0], [0.0, 0.0, 4.978]], "supercell_ang": [[0.0, 0.0, 14.935], [15.533, 0.0, 0.0], [-7.767, 13.452, 0.0]], "lowest_form": ["Ru 0.00 0.00 0.00", "N 0.00 1.81 1.15", "N -1.57 -0.91 1.15", "N 1.57 -0.91 1.15", "N 1.54 0.89 -1.29", "N -1.54 0.89 -1.29", "N 0.00 -1.78 -1.29", "Al -1.78 -1.03 -0.87", "Al 1.78 -1.03 -0.87", "Al 0.00 2.06 -0.87", "Al 0.00 -1.87 1.82", "Al -1.62 0.93 1.82", "Al 1.62 0.93 1.82", "Al -3.13 1.81 -0.71", "Al 0.00 -3.62 -0.71", "Al 3.14 1.81 -0.71", "Al 0.00 -1.80 -3.24", "Al 1.56 0.90 -3.24", "Al -1.56 0.90 -3.24", "N 0.00 -3.60 1.18", "N -3.12 1.80 1.18", "N 3.12 1.80 1.18", "N -3.24 -1.87 -1.39", "N 3.24 -1.87 -1.39", "N 0.00 3.75 -1.39", "Al 3.14 -1.81 1.76", "Al 0.00 3.62 1.76", "Al -3.14 -1.81 1.76", "N -1.55 0.90 3.68", "N 1.55 0.90 3.68", "N 0.00 -1.79 3.68", "N 1.57 -0.90 -3.78", "N 0.00 1.81 -3.78", "N -1.57 -0.90 -3.78"], "highest_saddle": ["Ru 0.00 0.00 0.00", "N 1.37 0.79 0.78", "N -0.70 -0.40 -2.10", "N -2.17 0.46 0.44", "N -0.69 -2.11 0.44", "Al -1.38 -0.80 1.63", "Al 0.99 0.57 -2.11", "Al -2.23 0.55 -1.51", "Al -0.63 -2.20 -1.51", "Al 2.68 -0.41 1.15", "Al 0.98 2.53 1.15", "N -0.67 -0.39 3.22", "Al -2.13 2.33 1.07", "Al 0.95 -3.01 1.07", "N -0.60 3.25 0.47", "N 2.52 -2.15 0.47", "N 0.96 2.41 -2.12", "N 2.56 -0.38 -2.12", "Al -0.60 3.23 -1.44", "Al 2.50 -2.13 -1.44", "Al 0.96 0.55 3.55", "N -2.16 2.34 -2.03", "N 0.94 -3.04 -2.03", "N 0.94 2.38 3.02", "N 2.53 -0.38 3.02", "Al -3.85 -0.37 0.99", "Al -2.24 -3.15 0.99", "Al -0.68 -0.39 -4.02", "N 2.53 3.30 0.45", "N 4.12 0.54 0.45", "N -3.76 -0.36 -2.03", "N -2.19 -3.07 -2.03", "N -3.74 -2.16 0.45", "N -2.15 2.33 2.98", "N 0.94 -3.03 2.98", "Al 2.51 3.25 -1.45", "Al 4.07 0.55 -1.45", "Al -2.20 0.61 3.71", "Al -0.57 -2.21 3.71"]}, "warnings_in_any_run_including_those_set_aside": {"cutoff_below_recommended": "The cutoff of 420 eV is below the recommended 500 eV.", "changed_orbitals": "An atom's p, d or f electrons moved to other orbitals or atoms between two SCF runs.", "neb_electronic_states": "The barrier may be based on energies from two different electronic states.", "neb_end_point": "The first end point is at least 0.082 eV higher than another geometry on the same side of the energy maximum, so the barrier from this end point is underestimated.", "barrier_in_doubt": "The path is highest at an end point, so it has no barrier, to the accuracy of force_tolerance.", "lost_moment": "An atom or the cell lost its initial magnetic moment."}, "run_times": ["a first look at one charge, with several r²SCAN relaxations side by side, in our DFT code (97 atoms): 320 s on 16 vCPUs (AMD EPYC).", "a stretch of the search, which is many r²SCAN relaxations and elastic bands, in our DFT code, 3 runs (97 to 301 atoms): 1,335 to 5,491 s each on 16 vCPUs (AMD EPYC).", "r²SCAN single point, in our DFT code, 3 runs (97 atoms): 20 to 23 s each on 16 vCPUs (AMD EPYC).", "r²SCAN single point, at the higher cutoff and on the finer mesh, in our DFT code, 4 runs (301 atoms): 61 to 95 s each on 16 vCPUs (AMD EPYC).", "relaxations in r²SCAN and then in HSE06, in our DFT code, 2 runs (97 atoms): 52 to 60 s each on 16 vCPUs (AMD EPYC).", "elastic bands in r²SCAN and then in HSE06, with their ends' relaxations, in our DFT code, 2 runs (97 atoms): 515 to 830 s each on 16 vCPUs (AMD EPYC).", "HSE06 single point, in our DFT code (97 atoms): 43 s on 16 vCPUs (AMD EPYC).", "r²SCAN single points that test a closed shell against spin-polarised states, in our DFT code (301 atoms): 275 s on 16 vCPUs (AMD EPYC).", "r²SCAN and HSE06 single points that test a closed shell against spin-polarised states, in our DFT code, 2 runs (97 atoms): 263 to 287 s each on 16 vCPUs (AMD EPYC)."]}